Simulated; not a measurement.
{"formula": "BaSr2CaS4", "space_group": "P2/m", "property": "relaxed structure and formation energy", "method": {"name": "r²SCAN+rVV10", "program": "dft", "known_error": "On compounds with a large volume per atom in our tests, it missed measured formation enthalpies by 0.06 eV per atom and volumes by 1.7% on average. Its competing phases and elements may have used any of our builds. Put on one zero, their energies agreed within 0.13 meV per atom in nine of ten, but about one magnetic run in fifty ended in another state."}, "notes": ["A learned potential took the relaxation's first steps, and DFT finished it. No distortion of lower symmetry was looked for, except any that an order of spins or orbitals brings, so the crystal may be unstable against one.", "The hull is built from a list of measured and predicted phases of these elements, in the same method. Most of those were relaxed by a learned potential and then loosely by DFT, which in a few left the potential's cell as it was.", "A label such as Sr1 counts that element's sites, in the structure's order.", "The formation energy is relative to bcc Ba, fcc Sr (ferromagnetic in r²SCAN+rVV10, unlike the real metal; the moments lower that metal by about 8 meV per Sr atom), fcc Ca and orthorhombic S₈.", "Our list of phases has no other structure of this formula, so none was compared.", "The gap in r²SCAN+rVV10 is typically 20 to 30% too narrow, by our tests."], "structure": {"cell": {"a": 7.394, "b": 4.269, "c": 7.409, "beta": 109.41}, "sites": [["Ba", "1a", 0, 0, 0], ["Sr", "1e", 0.5, 0.5, 0], ["Sr", "1g", 0.5, 0, 0.5], ["Ca", "1f", 0, 0.5, 0.5], ["S", "2m", 0.2464, 0, 0.737], ["S", "2n", 0.2554, 0.5, 0.2647]], "relaxed_in": "r²SCAN+rVV10", "before_relaxation": {"source": "a calculated one from the Alexandria database", "space_group": "P2/m", "cell": {"a": 7.46, "b": 4.307, "c": 7.469, "beta": 109.44}, "sites": [["Ba", "1a", 0, 0, 0], ["Sr", "1e", 0.5, 0.5, 0], ["Sr", "1g", 0.5, 0, 0.5], ["Ca", "1f", 0, 0.5, 0.5], ["S", "2m", 0.2467, 0, 0.7369], ["S", "2n", 0.256, 0.5, 0.2648]]}}, "values": {"formation_energy_eV_per_atom": -2.431, "energy_above_hull_meV_per_atom": 47, "cohesive_energy_eV_per_atom": 5.01, "band_gap_eV": 2.65, "gap_is_direct": true, "least_direct_gap_eV": 2.65, "density_g_per_cm3": 3.62, "volume_Å3_per_atom": 27.57, "magnetic_order": "none", "dimensions_of_bonding": 3, "is_polar": false, "nearest_neighbours_Å": {"Sr–S": 2.96, "Ca–S": 2.97, "Ba–S": 3.08}, "neighbours": {"Ba": "6 S at 3.08 Å [BaS₆ octahedron]", "Sr1": "6 S (4 at 3.07 and 2 at 3.08 Å) [SrS₆ octahedron]", "Sr2": "6 S at 2.96 Å [SrS₆ octahedron]", "Ca": "6 S at 2.97 Å [CaS₆ octahedron]", "S1": "3 Sr (1 at 2.96 and 2 at 3.07 Å), 2 Ca at 2.97 Å and 1 Ba at 3.08 Å", "S2": "3 Sr (2 at 2.96 and 1 at 3.08 Å), 1 Ca at 2.97 Å and 2 Ba at 3.08 Å"}, "lowest_mixture_of_other_formulas": [{"formula": "SrS", "space_group": "Fm-3m", "share_of_atoms": 0.5, "formation_energy_eV_per_atom": -2.489, "structure_is_from": "the Materials Project"}, {"formula": "BaS", "space_group": "Fm-3m", "share_of_atoms": 0.25, "formation_energy_eV_per_atom": -2.448, "structure_is_from": "the Materials Project"}, {"formula": "CaS", "space_group": "Fm-3m", "share_of_atoms": 0.25, "formation_energy_eV_per_atom": -2.485, "structure_is_from": "the Materials Project"}], "energy_above_that_mixture_meV_per_atom": 47}, "notes_on_the_results": {"notes": ["Through its 6 S, Ba shares edges with 2 Ba, 6 Sr and 4 Ca, and corners with 6 Sr. Through its 6 S, Sr1 shares edges with 4 Ba, 6 Sr and 2 Ca, and corners with 6 Ca. Through its 6 S, Sr2 shares edges with 2 Ba, 6 Sr and 4 Ca, and corners with 6 Ba. Through its 6 S, Ca shares edges with 4 Ba, 6 Sr and 2 Ca, and corners with 6 Sr.", "No moments survive from a start with parallel spins.", "The band gap is direct, at Γ."]}, "run_times": {"relaxation_and_ground_state": ["The learned potential PET-MAD, first guess at the structure, which DFT may not use (8 atoms): 13 s on 4 vCPUs (AMD EPYC).", "r²SCAN+rVV10 single point, 2 runs (8 atoms): 10 s (168 k-points) and 13 s (48 k-points, spin-polarised) on 4 vCPUs (AMD EPYC).", "r²SCAN+rVV10 relaxation (8 atoms, 48 k-points, 5 steps): 12 s on 4 vCPUs (AMD EPYC).", "r²SCAN+rVV10 single point with band energies (8 atoms, 48 k-points, bands at 108 k-points): 7 s on 16 vCPUs (AMD EPYC).", "r²SCAN+rVV10 single point with band energies (8 atoms, 48 k-points, bands at 26 k-points): 13 s on 4 vCPUs (AMD EPYC).", "Together these used 5.9 vCPU-minutes."]}}